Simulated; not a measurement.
{"formula": "BiInV2O8", "space_group": "P-3m1", "property": "refractive index and optical absorption", "method": {"name": "r²SCAN with spin–orbit coupling, by independent particles, with the shift that would give HSE06's gap without the coupling, and without excitons, local fields or phonons", "program": "dft", "known_error": "In our tests it missed 15 measured gaps of compounds of Tl, Pb or Bi by 0.4 eV on average, mostly too low, and eight refractive indices were 4% too high."}, "notes": ["Each transition is smeared by 0.1 eV, which limits how well an onset is placed.", "The onsets share the error of HSE06's gap. In our tests on 35 oxides of early transition metals to which it gave over 4 eV, HSE06's gap was always wider than the measured one, mostly an edge of absorption, by 1.0 eV on average.", "The remaining notes are on the crystal's structure and ground state.", "With spin–orbit coupling a gap in r²SCAN is usually too narrow, so it needn't be nearer the real one than the gap without."], "structure": {"cell": {"a": 5.658, "c": 6.529}, "sites": [["Bi", "1a", 0, 0, 0], ["In", "1b", 0, 0, 0.5], ["V", "2d", "1/3", "2/3", 0.2037], ["O", "2d", "1/3", "2/3", 0.9563], ["O", "6i", 0.1618, 0.8382, 0.278]], "relaxed_in": "r²SCAN", "starting_structure": "a calculated one from the Alexandria database"}, "values": {"refractive_index_at_long_wavelengths": 2.09, "electronic_permittivity": 4.38, "refractive_index_at_589_nm": 2.17, "refractive_index_at_589_nm_by_polarisation": {"across c": 2.14, "along c": 2.23}, "birefringence_at_long_wavelengths": 0.1, "birefringence_at_589_nm": 0.088, "abbe_number": 19, "onset_of_direct_absorption_at_1_per_μm_eV": 3.78, "onset_above_band_gap_eV": 0.22, "onset_of_direct_absorption_at_10_per_μm_eV": 4.01, "direct_absorption_at_589_nm_per_μm": 0, "efficiency_of_an_ideal_solar_cell_0.5_μm_thick_by_direct_absorption_percent": 0.3}, "ground_state": {"method": "r²SCAN", "program": "dft", "energy_above_hull_meV_per_atom": 87, "magnetic_order": "none"}, "notes_on_the_results": {"notes": ["Every transition is moved up by 0.93 eV, which without the coupling would make the least direct gap 4.32 eV, as in HSE06. The coupling narrows r²SCAN's least direct gap by 0.54 eV, to 2.85 eV, which the shift makes 3.78 eV. It narrows r²SCAN's band gap by 0.52 eV, and the same change turns the 4.09 eV in HSE06 into 3.57 eV.", "The polarisations' onsets lie close together: their spread, from where one reaches 1 per μm to where all do, is 0.02 eV.", "Up to 11 eV, the mean ε₂, smoothed by 0.1 eV, has a peak of 7.7 at 7.5 eV.", "Without the coupling, by the same functional and shift, absorption would reach 1 per μm at 4.32 eV, which is 0.23 eV above its band gap of 4.09 eV; the index at 589 nm would be 2.14; the Abbe number would be 21.5; a film's efficiency would be 0.0%.", "HSE06's own gap with the coupling is 3.46 eV, where this spectrum takes 3.57.", "The remaining notes are on the crystal's structure and ground state.", "Without spin–orbit coupling, a wide gap in r²SCAN of an oxide of Bi is typically within about 10% of the measured edge of absorption."]}, "run_times": {"this_property": ["r²SCAN single point (12 atoms, 4×4×4 k-mesh): 6 s on 4 vCPUs (AMD EPYC).", "HSE06 single point with band energies (12 atoms, 36 k-points, bands at 3 k-points): 16 s on 16 vCPUs (AMD EPYC).", "r²SCAN+SOC single point with band energies (12 atoms, 4×4×4 k-mesh, with a search for the band edges over many further k-points): 8 s on 16 vCPUs (AMD EPYC).", "r²SCAN+SOC single point with independent-particle optics (12 atoms, 135 k-points, 8,640-point k-mesh for the optics, 200 bands): 9.1 min on 16 vCPUs (AMD EPYC).", "r²SCAN single point with independent-particle optics (12 atoms, 135 k-points, 8,640-point k-mesh for the optics, 100 bands): 71 s on 16 vCPUs (AMD EPYC).", "r²SCAN single point with independent-particle optics (12 atoms, 5×5×5 k-mesh, 100 bands, k·p interpolation between the k-points): 37 s on 4 vCPUs (AMD EPYC).", "Together these used 2.9 vCPU-hours."]}}